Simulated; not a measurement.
{"formula": "GaSb3(PO4)6", "space_group": "R3", "property": "Mössbauer parameters", "of": {"nucleus": "121Sb"}, "method": {"name": "r²SCAN", "program": "dft", "known_error": "In our tests its isomer shifts missed 16 measured ones by 0.5 mm/s on average, and its quadrupole couplings missed 83 measured ones of various elements, three of them Sb's, by 10% in the median."}, "notes": ["The parameters are for atoms at rest. Velocities are for the γ ray of 37.13 keV. The coupling is eQVzz, for the ground level's tabulated quadrupole moment Q of −543 mb (Stone, IAEA, INDC(NDS)-0833, 2021). A site's number counts its element's sites in the structure's order.", "The isomer shift is against InSb, from the density at the nucleus by a straight line that is fitted to the measured shifts of 16 sites. In our tests that line put InSb itself at +0.47 mm/s, and not at zero. How well it ranks similar crystals hasn't been tested.", "Spin–orbit coupling is left out, which can move the gradients at and beside Sb. In our tests it moved some heavy elements' by next to nothing, and Bi's in Bi₂Se₃ by over half.", "The remaining notes are on the crystal's structure and ground state.", "The gap in r²SCAN is typically 20 to 30% too narrow, by our tests."], "values": {"sites": {"Sb1": {"isomer_shift_mm_per_s": 9.78, "quadrupole_coupling_mm_per_s": -0.11, "Vzz_1e21_V_per_m2": 0.24, "asymmetry": 0, "Vzz_axis": "along c"}, "Sb2": {"isomer_shift_mm_per_s": 9.66, "quadrupole_coupling_mm_per_s": 0.04, "Vzz_1e21_V_per_m2": -0.085, "asymmetry": 0, "Vzz_axis": "along c"}, "Sb3": {"isomer_shift_mm_per_s": 10.1, "quadrupole_coupling_mm_per_s": 0.82, "Vzz_1e21_V_per_m2": -1.87, "asymmetry": 0, "Vzz_axis": "along c"}}, "mean_isomer_shift_mm_per_s": 9.85}, "structure": {"cell": {"a": 8.265, "c": 22.303}, "sites": [["Ga", "3a", 0, 0, 0.0005], ["Sb", "3a", 0, 0, 0.21], ["Sb", "3a", 0, 0, 0.5082], ["Sb", "3a", 0, 0, 0.7161], ["P", "9b", 0.0043, 0.7096, 0.6086], ["P", "9b", 0.0499, 0.3808, 0.7745], ["O", "9b", 0.007, 0.1975, 0.0504], ["O", "9b", 0.0347, 0.8322, 0.9491], ["O", "9b", 0.0833, 0.8608, 0.5587], ["O", "9b", 0.0885, 0.8651, 0.2596], ["O", "9b", 0.1468, 0.6846, 0.334], ["O", "9b", 0.1658, 0.467, 0.4371], ["O", "9b", 0.1926, 0.4424, 0.8269], ["O", "9b", 0.1952, 0.4452, 0.1244]], "relaxed_in": "r²SCAN", "starting_structure": "a guess, made by putting other elements into another crystal's structure, and relaxing or resizing it with learned potentials"}, "ground_state": {"method": "r²SCAN", "program": "dft", "energy_above_hull_meV_per_atom": 0, "magnetic_order": "none"}, "notes_on_the_results": {"notes": ["By Löwdin's projections, Sb1's valence shell holds 0.91 s and 1.65 p electrons, of which the p orbital along the axis of Vzz holds 0.55 electrons, and the two across it 0.55 each on average; Sb2's valence shell holds 0.92 s and 1.65 p electrons, of which the p orbital along the axis of Vzz holds 0.55 electrons, and the two across it 0.55 each on average; Sb3's valence shell holds 0.90 s and 1.65 p electrons, of which the p orbital along the axis of Vzz holds 0.55 electrons, and the two across it 0.55 each on average. These counts move charge from anions to cations, so they compare only between sites with like neighbours, and to about 0.03 electron. In our tests an imbalance of under 0.2 electron followed the gradient poorly. In a few test crystals an s electron was worth about −19 mm/s of shift, and a p electron +1."]}, "run_times": {"this_property": ["r²SCAN single point with electric field gradients (34 atoms, 98 k-points): 15 s on 16 vCPUs (AMD EPYC).", "r²SCAN single point (34 atoms, 98 k-points): 18 s on 16 vCPUs (AMD EPYC).", "Together these used 8.8 vCPU-minutes."]}}